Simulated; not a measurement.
{"formula": "KFeCl3", "space_group": "Pnma", "property": "refractive index and optical absorption", "method": {"name": "r²SCAN+U by independent particles, moved to HSE06's gap, without excitons, local fields, phonons or spin–orbit coupling", "program": "dft", "known_error": "We have no test on magnets, and in our tests on 54 other crystals with direct gaps over 1.2 eV, it missed the refractive index measured below the gap by 3% on average."}, "notes": ["In a magnet one shift for all transitions is crude, and those within an ion's own shell, which colour many such crystals, are missing.", "The onsets share the error of HSE06's gap. In our tests on 44 magnetic insulators of 3d metals, HSE06 missed the measured gap, mostly an edge of absorption, by 0.7 eV on average, and was usually too wide.", "Coordinates of k are in the reciprocal axes of the conventional cell.", "The remaining notes are on the crystal's structure and ground state.", "In our tests on five chlorides and bromides, the gap in r²SCAN with a U was up to 1.5 eV too narrow.", "r²SCAN+U can choose the wrong magnetic order, or give one to a crystal that really has none."], "caution": "The crystal's structure or ground state is in some doubt; see the notes after the results.", "structure": {"cell": {"a": 8.776, "b": 3.859, "c": 14.117}, "sites": [["K", "4c", 0.06, 0.25, 0.1732], ["Fe", "4c", 0.3363, 0.25, 0.9483], ["Cl", "4c", 0.2262, 0.25, 0.7954], ["Cl", "4c", 0.3237, 0.25, 0.5071], ["Cl", "4c", 0.478, 0.25, 0.099]], "relaxed_in": "r²SCAN+U (U = 2.5 eV on Fe)", "starting_structure": "a measured one from the Crystallography Open Database"}, "values": {"refractive_index_at_long_wavelengths": 1.76, "electronic_permittivity": 3.1, "refractive_index_at_589_nm": 1.79, "refractive_index_at_589_nm_by_polarisation": {"along a": 1.78, "along b": 1.8, "along c": 1.8}, "birefringence_at_long_wavelengths": 0.018, "birefringence_at_589_nm": 0.02, "abbe_number": 35, "onset_of_direct_absorption_at_1_per_μm_eV": 3.98, "onset_above_band_gap_eV": 0.07, "onset_of_direct_absorption_at_10_per_μm_eV": 4.27, "direct_absorption_at_589_nm_per_μm": 0, "efficiency_of_an_ideal_solar_cell_0.5_μm_thick_by_direct_absorption_percent": 0.0}, "ground_state": {"method": "r²SCAN+U", "program": "dft", "energy_above_hull_meV_per_atom": 0, "magnetic_order": "antiferromagnetic", "kind_of_order_is_decided_in_this_method": false}, "notes_on_the_results": {"notes": ["Every transition is moved up by 0.54 eV, which makes the least direct gap 3.96 eV, as in HSE06. The band gap in HSE06 is 3.90 eV, and without phonons nothing is absorbed between the two.", "The transition across r²SCAN+U's least direct gap, at a point near k = (0.47, 0.24, 0), is weak: its Kane energy 2|p|²/m is 0.02 eV, as a mean over polarisations (0.05 along a, 0.00 along b and 0.03 along c). No transition at that point up to 3.0 eV higher has a mean Kane energy of 1 eV.", "The polarisations' onsets lie close together: their spread, from where one reaches 1 per μm to where all do, is 0.05 eV.", "Up to 11 eV, the mean ε₂, smoothed, has peaks of 0.35 at 4.3 eV, 1.4 at 5.8 eV and 4.8 at 9.9 eV.", "The remaining notes are on the crystal's structure and ground state.", "An atom of Fe has a shortest bond of 2.36 Å, against 2.49 in the starting structure.", "The magnetic order is undecided, since the lowest states are too close to rank with confidence."]}, "run_times": {"this_property": ["HSE06 single point with band energies (20 atoms, 18 k-points, bands at 8 k-points, spin-polarised): 2.0 min on 16 vCPUs (AMD EPYC).", "r²SCAN+U single point with independent-particle optics, 2 runs (20 atoms, 84 k-points, spin-polarised): 68 s (1 k-point for the optics, 60 empty bands) and 18 min (108 empty bands) on 16 vCPUs (AMD EPYC).", "Together these used 5.6 vCPU-hours."]}}